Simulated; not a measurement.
{"formula": "Mg5InSn2", "space_group": "Immm", "property": "optical response and colour of a metal", "method": {"name": "r²SCAN", "program": "dft", "known_error": "In our tests on 21 metals, its reflectance near 633 nm missed the measured one by 4 percentage points in the median, but by 19 to 28 in copper, TiN and AuAl₂, and in an earlier test by 38 in VN."}, "notes": ["The spectrum is that of independent particles, without local fields or spin–orbit coupling. The free electrons' damping isn't calculated, but taken as 0.1 eV. The transitions between bands are smeared by 0.1 eV, and their lifetimes, which would smooth peaks and dips, are left out.", "A reflectance is a flat surface's at normal incidence, and the colour is that of its mirror reflection in daylight. They and ε are means over polarisations. The film is free-standing and has that mean ε, and the sunlight is AM1.5G. The sphere is far smaller than the wavelength, and a value for a range is a mean over photon energy.", "The lowest plasmon is taken as the first energy at which ε₁ rises through zero with an ε₂ under 2, or under 5 if that zero is sharp. The strongest peak of energy loss can lie far higher. Over 8 eV ε₁ often grazes zero, so the plasmon can be many eV wide, and another zero could have counted. Its energy hasn't been tested against measurement."], "values": {"unscreened_plasma_energy_of_free_electrons_eV": 6.19, "least_unscreened_plasma_energy_over_polarisations_eV": 5.23, "polarisation_of_plasmon_and_onset": "along a", "lowest_plasmon_eV": 11.94, "interband_onset_eV": null, "reflectance_percent": {"450 nm": 75, "550 nm": 73, "633 nm": 73, "650 nm": 73}, "permittivity_at_633_nm": {"ε1": -19, "ε2": 27}, "interband_ε2": {"0.5 eV": 105, "0.75 eV": 76, "1 eV": 45, "1.25 eV": 31, "1.5 eV": 31, "2 eV": 25, "3 eV": 12, "5 eV": 2.0}, "plasmonic_quality_−ε1/ε2_at_633_nm": 0.7, "colour_CIELAB": {"L*": 89, "a*": 1, "b*": -2, "C*": 2}, "sunlight_absorbed_by_an_opaque_piece_percent": 24, "daylight_through_a_10_nm_film_percent": 16, "width_of_hyperbolic_range_eV": 0.0, "absorption_of_a_small_sphere_in_water_um2_per_um3": {"400 to 700 nm": 8.8, "700 to 1350 nm": 3.1}, "mean_interband_ε2_from_800_to_2500_nm": 54}, "structure": {"cell": {"a": 3.389, "b": 8.759, "c": 12.813}, "sites": [["Mg", "2a", 0, 0, 0], ["Mg", "8l", 0, 0.2593, 0.376], ["In", "2d", 0.5, 0, 0.5], ["Sn", "4i", 0, 0, 0.2358]], "relaxed_in": "r²SCAN", "starting_structure": "a calculated one from the Alexandria database"}, "ground_state": {"method": "r²SCAN", "program": "dft", "energy_above_hull_meV_per_atom": 159, "magnetic_order": "none"}, "notes_on_the_results": {"notes": ["The free electrons' plasma energy is 6.19 eV (7.0 along a, 5.2 along b and 6.2 along c). The plasmon is given for light polarised along a, where the crystal conducts best. With the transitions between bands, the lowest plasmon lies at 11.94 eV, where that polarisation's ε₁ rises through zero and ε₂, with the free electrons' part, is 0.14.", "For light polarised along a, the ε₂ of the transitions between bands is already over 1 at 0.3 eV, the lowest energy that is looked at, so no onset is given. A clear window, in which it stays under 1 just above the plasmon, is looked for only where the plasmon lies under 5 eV.", "At 633 nm, by axis, ε is −25 + 24i along a, −8.3 + 30i along b and −23 + 27i along c. Depending on the polarisation, it reflects 78% along a, 65% along b and 76% along c, a contrast of 13 points.", "The absorption of a small sphere of it in water has no strong, clear peak between 0.5 and 5 eV, but rises to 122 μm² per μm³ by 5 eV. The sphere's plasmon needs ε₁ near −3.5 and a small ε₂."]}, "run_times": {"this_property": ["r²SCAN single point with independent-particle optics (8 atoms, 320 k-points, 160-point k-mesh for the optics, 102 bands, k·p interpolation between the k-points): 72 s on 4 vCPUs (AMD EPYC)."]}}